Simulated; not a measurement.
{"formula": "HfNb2Au6", "space_group": "R-3m", "property": "Bader charges", "method": {"name": "r²SCAN, with Bader's analysis of the density", "program": "our DFT code", "known_error": "In our tests on over 100 crystals, our DFT code's and VASP's mean charges of an element differed by 0.01 e in the median, and by about 0.3 e at most, in perchlorates, where our DFT code's match a calculation with all the electrons."}, "notes": ["A Bader charge is not an oxidation state: in a salt it's usually smaller, and in an alloy it also counts how the atoms share the space.", "Our own script averages the atoms' charges, and gives any maximum of the density on a bond between two like atoms of a non-metal or metalloid to those atoms.", "Electrons between the atoms, as in an electride, count as an atom's unless the density has a maximum there.", "The values leave out spin–orbit coupling."], "values": {"mean_charges_e": {"Hf": 1.73, "Nb": 1.13, "Au": -0.67}, "mean_basin_volumes_Å3": {"Hf": 13.6, "Nb": 14.5, "Au": 19.2}}, "structure": {"cell": {"a": 8.094, "c": 8.36}, "sites": [["Hf", "3a", 0, 0, 0], ["Nb", "6c", 0, 0, 0.3497], ["Au", "18g", 0.334, 0, 0.5]], "relaxed_in": "r²SCAN", "starting_structure": "a calculated one from the Alexandria database"}, "ground_state": {"method": "r²SCAN", "program": "our DFT code", "energy_above_hull_meV_per_atom": 27, "magnetic_order": "none"}, "run_times": {"this_property": ["Our DFT code, r²SCAN single point with Bader charges (9 atoms, 540 k-points): 38 s on 4 vCPUs (AMD EPYC)."]}}